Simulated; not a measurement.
{"formula": "CdZnS2", "space_group": "Pmn2_1", "property": "relaxed structure and formation energy", "method": {"name": "r²SCAN", "program": "dft", "known_error": "On compounds other than oxides and halides in our tests, it missed measured formation enthalpies by 0.06 eV per atom and volumes by 1.6% on average. Its competing phases and elements may have used one too. Put on one zero, their energies agreed within 0.13 meV per atom in nine of ten, but about one magnetic run in fifty ended in another state."}, "notes": ["A learned potential took the relaxation's first steps, and DFT finished it. No distortion of lower symmetry was looked for, except any that an order of spins or orbitals brings, so the crystal may be unstable against one.", "The hull is built from a list of measured and predicted phases of these elements, in the same method. Most of those were relaxed by a learned potential and then loosely by DFT, which in a few left the potential's cell as it was.", "A label such as S1 counts that element's sites, in the structure's order.", "The formation energy is relative to hcp Cd, hcp Zn and orthorhombic S₈.", "The gap in r²SCAN is typically 20 to 30% too narrow, by our tests."], "values": {"formation_energy_eV_per_atom": -0.875, "energy_above_hull_meV_per_atom": 21, "cohesive_energy_eV_per_atom": 2.99, "band_gap_eV": 1.98, "gap_is_direct": true, "least_direct_gap_eV": 1.98, "density_g_per_cm3": 4.5, "volume_Å3_per_atom": 22.29, "magnetic_order": "none", "dimensions_of_bonding": 3, "is_polar": true, "nearest_neighbours_Å": {"Zn–S": 2.33, "Cd–S": 2.52}, "neighbours": {"Cd": "4 S (2 at 2.52, 1 at 2.53 and 1 at 2.54 Å) [CdS₄ tetrahedron, angles 103 to 115°]", "Zn": "4 S (1 at 2.33, 1 at 2.36 and 2 at 2.37 Å) [ZnS₄ tetrahedron, angles 106 to 113°]", "S1": "1 Zn at 2.33 Å and 3 Cd (2 at 2.52 and 1 at 2.53 Å)", "S2": "3 Zn (1 at 2.36 and 2 at 2.37 Å) and 1 Cd at 2.54 Å"}, "shortest_distances_of_other_pairs_Å": {"Cd–Zn": 3.91, "Zn–Zn": 3.94, "Cd–Cd": 3.96}, "lowest_mixture_of_other_formulas": [{"formula": "CdS", "space_group": "P6_3mc", "share_of_atoms": 0.5, "formation_energy_eV_per_atom": -0.81, "structure_is_from": "the Materials Project"}, {"formula": "ZnS", "space_group": "F-43m", "share_of_atoms": 0.5, "formation_energy_eV_per_atom": -0.982, "structure_is_from": "the Materials Project"}], "energy_above_that_mixture_meV_per_atom": 21}, "structure": {"cell": {"a": 3.956, "b": 6.984, "c": 6.455}, "sites": [["Cd", "2a", 0, 0.0945, 0], ["Zn", "2a", 0, 0.4223, 0.4976], ["S", "2a", 0, 0.1053, 0.608], ["S", "2a", 0, 0.4367, 0.1322]], "relaxed_in": "r²SCAN", "before_relaxation": {"source": "a calculated one from the Alexandria database", "space_group": "Pmn2_1", "cell": {"a": 3.993, "b": 7.037, "c": 6.527}, "sites": [["Cd", "2a", 0, 0.0939, 0], ["Zn", "2a", 0, 0.4221, 0.4981], ["S", "2a", 0, 0.1047, 0.6095], ["S", "2a", 0, 0.4363, 0.1329]]}}, "notes_on_the_results": {"notes": ["Through its 4 S, Cd shares corners with 6 Cd (Cd–S–Cd 103 to 105°) and 6 Zn. Through its 4 S, Zn shares corners with 6 Cd and 6 Zn (Zn–S–Zn 113°).", "Another structure of this formula, one built by analogy in space group I-42d, lies 13 meV per atom below the crystal. That structure has a formation energy of −0.888 eV per atom and 22.2 Å³ per atom, and is listed with 8 atoms in its primitive cell. On its own mesh of k-points, that structure's gap is 2.0 eV in r²SCAN.", "No moments survive from a start with parallel spins.", "The band gap is direct, at Γ."]}, "run_times": {"relaxation_and_ground_state": ["The learned potential PET-MAD, first guess at the structure, which DFT may not use (8 atoms): 17 s on 4 vCPUs (AMD EPYC).", "r²SCAN single point, 2 runs (8 atoms): 16 s (224 k-points) and 18 s (54 k-points, spin-polarised) on 4 vCPUs (AMD EPYC).", "r²SCAN relaxation (8 atoms, 54 k-points, 3 steps): 9 s on 4 vCPUs (AMD EPYC).", "r²SCAN single point with band energies, 2 runs (8 atoms, 54 k-points): 8 s (bands at 4 k-points) and 22 s (bands at 93 k-points) on 4 vCPUs (AMD EPYC).", "Together these used 6.0 vCPU-minutes."]}}